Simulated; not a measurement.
{"material": "AuIn₂", "family": "compounds of solder joints and wire bonds", "design": {"compound": "AuIn2", "pad": "Au", "solder": "In"}, "formula": "AuIn2", "started_from": "a measured structure of the plain compound (Wyckoff, Crystal Structures, volume 1, 1963; Crystallography Open Database 9009001)", "space_group_of_that_start": "Fm-3m", "method": "r²SCAN, at 0 K, with the cell and atoms relaxed and without spin–orbit coupling", "check_against_measurements": {"summary": "For plain compounds the change of volume passed its check against diffraction, where differences between two missed by 1.6 percentage points (root mean square, 106 crystals), or 2.1 for those of Fe and Co (19). Differences in the heat missed calorimetry's by 11 kJ for each mole of atoms on 44 crystals, and by 9 on 8 of Fe and Co. Young's modulus was compared with measurements on 15, one of them calculated in another structure, while Fe₃Al, tried later, gave no value. The energy above rivals is unchecked.", "properties": {"change of volume": {"bar": "met", "least_change_taken_as_resolved": "2.2 percentage points"}, "heat of reaction": {"bar": "missed, with an error in a change of 11 kJ for each mole of atoms, against a bar of 8 and 27 for predicting no change", "least_change_taken_as_resolved": "11.1 kJ/mol of atoms"}, "Young's modulus": {"bar": "missed, with an error in a ratio of a factor of 1.33, against a bar of 1.22 and 1.58 for predicting no change", "least_change_taken_as_resolved": "34%"}}}, "warnings": "The compound is in the lowest of the ordered structures that were tried, which isn't always the one that is known, and it may form only when hot or under pressure. Most measured compounds of Cu, Ni, Fe and Co give out more heat than is calculated, so a positive heat needn't mean that one doesn't form. The rivals are the elements and a list of binary compounds, calculated in the same way, with no solid solutions or ternary compounds. Phonons aren't tested.", "volume_change_on_forming_from_the_solid_elements_percent": 1.14, "heat_of_formation_kJ_per_mole_of_atoms": -30.11, "energy_above_its_rivals_kJ_per_mole_of_atoms": -18.54, "rivals_lowest_mixture_by_shares_of_the_atoms": {"In": 0.444, "Au3In2": 0.556}, "largest_move_of_an_atom_on_relaxing_angstrom": 0.0, "largest_strain_of_the_cells_shape_percent": 0.0, "passes_the_test_of_stability": true, "test_of_stability": "On relaxing, no atom moves by over 0.6 Å and the cell's shape strains by at most 12%. The crystal also lies at most 5 kJ for each mole of atoms above its rivals, or, if the compound without additives already lies above its own rivals, at most 5 kJ more than that.", "volume_cubic_angstrom_per_atom": 23.626, "density_g_per_cm3": 9.994, "structure_before_relaxing": {"cell_angstrom": [[0.0, 3.251, 3.251], [3.251, 0.0, 3.251], [3.251, 3.251, 0.0]], "symbols": ["Au", "In", "In"], "fractional_positions": [[0.0, 0.0, -0.0], [0.25, 0.25, 0.25], [0.75, 0.75, 0.75]]}, "structure_after_relaxing": {"cell_angstrom": [[0.0, 3.2847, 3.2847], [3.2847, 0.0, 3.2847], [3.2847, 3.2847, 0.0]], "symbols": ["Au", "In", "In"], "fractional_positions": [[0.0, 0.0, -0.0], [0.25, 0.25, 0.25], [0.75, 0.75, 0.75]]}, "hill_moduli_GPa": {"young": 62.7, "bulk": 67.5, "shear": 23.3}, "elastic_constants_in_the_relaxed_structures_axes_GPa": [[91.9, 55.3, 55.3, -0.0, 0.0, -0.0], [55.3, 91.9, 55.3, -0.0, 0.0, -0.0], [55.3, 55.3, 91.9, -0.0, 0.0, 0.0], [-0.0, -0.0, -0.0, 27.4, 0.0, -0.0], [0.0, 0.0, 0.0, 0.0, 27.4, -0.0], [-0.0, -0.0, 0.0, -0.0, -0.0, 27.4]], "elasticity": "Voigt order xx, yy, zz, yz, xz, xy, with engineering shears, from stresses under strains of about 1% with the atoms relaxed. The moduli are Hill's means for random grains.", "run_times": ["r²SCAN relaxation of the cell, 2 runs (3 atoms): 15 to 16 s each on 4 vCPUs (Intel Xeon).", "r²SCAN relaxation in a strained cell, 3 runs (3 atoms): 37 to 195 s each on 4 vCPUs (Intel Xeon).", "r²SCAN bands in the DFT code (3 atoms): 7 s on 16 vCPUs (Intel Xeon)."]}